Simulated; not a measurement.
{"material": "Sr₀.₅Pb₀.₅ZrO₃/BaSnO₃ on BaSnO₃(001)", "family": "junctions of perovskite oxides", "design": {"substrate": "BaSnO3", "face": "001", "first": "Sr0.5Pb0.5ZrO3", "second": "BaSnO3"}, "junction": "Sr₀.₅Pb₀.₅ZrO₃/BaSnO₃ on BaSnO₃(001)", "structure": "perovskite", "substrate": "BaSnO₃", "face": "(001)", "method": {"program": "dft", "version": "0.2.0 for most permittivities and relaxations of superlattices", "settings": "PAW at 520 eV. Each layer is relaxed in r²SCAN as a strained bulk crystal. Its band edges are those of a dielectric-dependent hybrid, which is PBE0 with its share of exact exchange set once to the inverse of the layer's electronic permittivity in r²SCAN. r²SCAN adds the shifts from a finer k-mesh and from spin–orbit coupling. The potentials at the atoms of an r²SCAN superlattice line up the two layers, whose middles are held while the interfaces relax, and the barriers are the mean of its two interfaces'."}, "check_against_measurements": {"summary": "The barrier for holes was compared with five measured junctions (Schafranek et al., 2011; Treske et al., 2015; Baniecki et al., 2017; Kim et al., 2019; Hoffmann et al., 2026), which are too few for a verdict. Two of the five are photoemission values that their authors think 0.3 and 0.4 eV too small, and two more junctions were left out since laboratories disagree. Its mean error was 0.58 eV in a value, more than the measured values' mean size of 0.34 eV, and 0.43 eV in a change between two junctions, which beats predicting no change (0.73 eV) only through one of the five. Two barriers calculated as 1.1 eV were measured as 0.16 and 0.30 eV, and one calculated as −0.54 eV as 0.15 eV. HSE06, which hadn't been chosen beforehand, did better on the same five, with 0.37 eV in a value and 0.16 eV in a change. The barrier for electrons did worse than predicting no change, with a mean error of 1.2 eV on six junctions, whose values were derived from valence offsets and gaps, or from tunnelling fits that their authors call underestimates (Kim et al., 2017 and 2019; Cho et al., 2021). Alloys and the gaps are unchecked.", "properties": {"barrier for holes": {"bar": "missed, with too few cases, an error in a change of 0.43 eV, against a bar of 0.35 and 0.73 for predicting no change, and an error in a value of 0.58 eV, against a bar of 0.17", "least_change_taken_as_resolved": "0.75 eV"}}, "failed": {"barrier for electrons": "an error in a change of 0.83 eV, against a bar of 0.13 and 0.27 for predicting no change"}}, "warnings": "An alloy is one small ordered cell, the interfaces are undoped, and the atoms don't vibrate. Whether a layer could be grown, or would relax its strain, separate or take another structure, is untested. Each bulk layer keeps a centre of inversion, so a ferroelectric is calculated unpolarised. The superlattice's free planes can polarise. In five junctions with a titanate, barring their moves in the plane changed the r²SCAN line-up by up to 0.05 eV. Relaxed in the DFT code's r²SCAN, eleven alloys' lattice constants lay from 0.1% below to 0.8% above the interpolated ones, so an alloy's strains can be out by that much. Two B cations in equal amounts are in rock-salt order, whose gap may be far from a random alloy's. The layers share an AO plane at one interface and a BO₂ plane at the other, and the barriers are the mean of the two. Those planes leave no charge even where the cations' valences differ, so any electron gas is left out.", "definitions": "The barrier for electrons is the second layer's conduction edge less the first's, and that for holes is the first's valence edge less the second's. Of the four methods, the last is the result, and the only one that the check against measurements speaks of. The substrate only sets the lattice in the plane. Strain is positive under tension, against a lattice that in an alloy is interpolated linearly between calculated ones.", "barriers_from_the_first_layer_into_the_second_eV": {"r²SCAN": {"electrons": -2.611, "holes": 0.727}, "HSE06": {"electrons": -2.787, "holes": 1.107}, "dielectric-dependent hybrid": {"electrons": -2.721, "holes": 1.236}, "that hybrid with spin–orbit coupling": {"electrons": -2.539, "holes": 1.238}}, "calculated_alignment": "staggered (type II)", "layers": [{"material": "Sr₀.₅Pb₀.₅ZrO₃", "is_an_ordered_model_of_an_alloy": true, "strains_along_the_cell_vectors_in_the_plane_percent": [0.22, 0.22], "principal_strains_in_the_plane_percent": [0.22, 0.22], "strain_along_the_growth_percent": -0.22, "mean_bonds_A": {"Zr–O": 2.106}, "mean_B_O_B_angles_degrees": {"in the plane": 157.0, "across the plane": 156.3}, "electronic_permittivity_r2scan": 5.02, "share_of_exact_exchange": 0.199, "orbitals_of_the_edges_r2scan": {"valence": {"O 2p": 0.77, "Pb 6s": 0.221}, "conduction": {"O 2s": 0.007, "O 2p": 0.017, "Zr 4d": 0.912, "Pb 6p": 0.061}}, "gap_eV": {"r²SCAN": 3.45, "HSE06": 4.195, "dielectric-dependent hybrid": 4.514, "that hybrid with spin–orbit coupling": 4.332}, "structure_before_relaxing_A": {"symbols": ["O", "O", "O", "O", "O", "O", "O", "O", "O", "O", "O", "O", "Zr", "Zr", "Zr", "Zr", "Sr", "Pb", "Sr", "Pb"], "cell": [[5.842, 0.0, 0.0], [0.0, 5.842, 0.0], [0.0, 0.0, 8.231989]], "positions": [[1.31445, 1.60655, -0.205811], [4.23545, 1.31445, 0.205811], [1.60655, 4.52755, -0.205811], [4.52755, 4.23545, 0.205811], [0.292084, 0.0, 2.057997], [2.628916, 2.921, 2.057997], [1.31445, 1.60655, 4.321806], [4.23545, 1.31445, 3.910184], [1.60655, 4.52755, 4.321806], [4.52755, 4.23545, 3.910184], [-0.292084, 0.0, 6.173992], [3.213084, 2.921, 6.173992], [0.0, 0.0, 0.0], [2.921, 2.921, 0.0], [0.0, 0.0, 4.115995], [2.921, 2.921, 4.115995], [2.921, 0.0, 2.057997], [0.0, 2.921, 2.057997], [2.921, 0.0, 6.173992], [0.0, 2.921, 6.173992]]}, "structure_after_relaxing_A": {"symbols": ["O", "O", "O", "O", "O", "O", "O", "O", "O", "O", "O", "O", "Zr", "Zr", "Zr", "Zr", "Sr", "Pb", "Sr", "Pb"], "cell": [[5.842, 0.0, 0.0], [0.0, 5.842, 0.0], [0.0, 0.0, 8.224768]], "positions": [[1.29392, 1.629002, 7.868196], [4.168701, 1.250431, 0.284276], [1.673299, 4.591569, 7.940493], [4.54808, 4.212998, 0.356573], [0.429002, 0.073785, 2.056192], [2.500002, 2.991022, 2.056192], [1.29392, 1.629002, 4.468957], [4.168701, 1.250431, 3.828109], [1.673299, 4.591569, 4.39666], [4.54808, 4.212998, 3.755812], [5.412998, -0.073785, 6.168576], [3.341998, 2.850978, 6.168576], [0.0, 0.0, -0.0], [2.921, 2.921, -0.0], [0.0, 0.0, 4.112384], [2.921, 2.921, 4.112384], [2.949441, -0.151105, 2.056192], [-0.059453, 2.839175, 2.056192], [2.892559, 0.151105, 6.168576], [0.059453, 3.002825, 6.168576]]}}, {"material": "BaSnO₃", "is_an_ordered_model_of_an_alloy": false, "strains_along_the_cell_vectors_in_the_plane_percent": [0.0, 0.0], "principal_strains_in_the_plane_percent": [0.0, 0.0], "strain_along_the_growth_percent": 0.01, "mean_bonds_A": {"Sn–O": 2.066}, "mean_B_O_B_angles_degrees": {"in the plane": 180.0, "across the plane": 180.0}, "electronic_permittivity_r2scan": 4.35, "share_of_exact_exchange": 0.23, "orbitals_of_the_edges_r2scan": {"valence": {"O 2p": 1.0}, "conduction": {"O 2s": 0.264, "Sn 5s": 0.685, "Ba 5s": 0.006, "Ba 6s": 0.045}}, "gap_eV": {"r²SCAN": 1.566, "HSE06": 2.514, "dielectric-dependent hybrid": 3.029, "that hybrid with spin–orbit coupling": 3.031}, "structure_before_relaxing_A": {"symbols": ["O", "O", "O", "O", "O", "O", "O", "O", "O", "O", "O", "O", "Sn", "Sn", "Sn", "Sn", "Ba", "Ba", "Ba", "Ba"], "cell": [[5.842, 0.0, 0.0], [0.0, 5.842, 0.0], [0.0, 0.0, 8.262]], "positions": [[1.31445, 1.60655, -0.206546], [4.23545, 1.31445, 0.206546], [1.60655, 4.52755, -0.206546], [4.52755, 4.23545, 0.206546], [0.292106, 0.0, 2.0655], [2.628894, 2.921, 2.0655], [1.31445, 1.60655, 4.337546], [4.23545, 1.31445, 3.924454], [1.60655, 4.52755, 4.337546], [4.52755, 4.23545, 3.924454], [-0.292106, 0.0, 6.1965], [3.213106, 2.921, 6.1965], [0.0, 0.0, 0.0], [2.921, 2.921, 0.0], [0.0, 0.0, 4.131], [2.921, 2.921, 4.131], [2.921, 0.0, 2.0655], [0.0, 2.921, 2.0655], [2.921, 0.0, 6.1965], [0.0, 2.921, 6.1965]]}, "structure_after_relaxing_A": {"symbols": ["O", "O", "O", "O", "O", "O", "O", "O", "O", "O", "O", "O", "Sn", "Sn", "Sn", "Sn", "Ba", "Ba", "Ba", "Ba"], "cell": [[5.842, 0.0, 0.0], [0.0, 5.842, 0.0], [0.0, 0.0, 8.262715]], "positions": [[1.460458, 1.460565, 8.26254], [4.381458, 1.460435, 0.000175], [1.460542, 4.381565, 8.26254], [4.381542, 4.381435, 0.000175], [0.000294, 3.1e-05, 2.065679], [2.920706, 2.921031, 2.065679], [1.460458, 1.460565, 4.131533], [4.381458, 1.460435, 4.131183], [1.460542, 4.381565, 4.131533], [4.381542, 4.381435, 4.131183], [5.841706, -3.1e-05, 6.197037], [2.921294, 2.920969, 6.197037], [0.0, 0.0, 0.0], [2.921, 2.921, 0.0], [0.0, 0.0, 4.131358], [2.921, 2.921, 4.131358], [2.921014, 0.000143, 2.065679], [-1.4e-05, 2.921143, 2.065679], [2.920986, -0.000143, 6.197037], [1.4e-05, 2.920857, 6.197037]]}}], "superlattice": {"thicknesses_A": {"BaSnO₃": 22.7, "Sr₀.₅Pb₀.₅ZrO₃": 26.7}, "atoms_held": [1, 3, 6, 8, 11, 14, 17, 20, 23, 26, 29, 31, 34, 36, 39, 42, 45, 48, 51, 53, 56, 59, 63, 66, 70, 73, 76, 79, 82, 85, 89, 92, 95, 98, 102, 105, 108, 111, 115, 118], "structure_before_relaxing_A": {"symbols": ["O", "O", "O", "O", "O", "O", "O", "O", "O", "O", "O", "O", "O", "O", "O", "O", "O", "O", "O", "O", "O", "O", "O", "O", "O", "O", "O", "O", "O", "O", "O", "O", "O", "Sn", "Sn", "Sn", "Sn", "Sn", "Sn", "Sn", "Sn", "Sn", "Sn", "Sn", "Ba", "Ba", "Ba", "Ba", "Ba", "Ba", "Ba", "Ba", "Ba", "Ba", "Ba", "O", "O", "O", "O", "O", "O", "O", "O", "O", "O", "O", "O", "O", "O", "O", "O", "O", "O", "O", "O", "O", "O", "O", "O", "O", "O", "O", "O", "O", "O", "O", "O", "O", "O", "O", "O", "O", "O", "O", "Zr", "Zr", "Zr", "Zr", "Zr", "Zr", "Zr", "Zr", "Zr", "Zr", "Zr", "Zr", "Zr", "Sr", "Sr", "Sr", "Pb", "Pb", "Pb", "Sr", "Sr", "Sr", "Sr", "Pb", "Pb", "Pb"], "cell": [[5.842, 0.0, 0.0], [0.0, 5.842, 0.0], [0.0, 0.0, 49.452962]], "positions": [[1.460458, 1.460565, 49.452787], [1.460458, 1.460565, 8.26254], [1.460458, 1.460565, 16.525255], [4.381458, 1.460435, 8.26289], [4.381458, 1.460435, 16.525605], [1.460542, 4.381565, 49.452787], [1.460542, 4.381565, 8.26254], [1.460542, 4.381565, 16.525255], [4.381542, 4.381435, 8.26289], [4.381542, 4.381435, 16.525605], [0.000294, 3.1e-05, 2.065679], [0.000294, 3.1e-05, 10.328394], [0.000294, 3.1e-05, 18.591109], [2.920706, 2.921031, 2.065679], [2.920706, 2.921031, 10.328394], [2.920706, 2.921031, 18.591109], [1.460458, 1.460565, 4.131533], [1.460458, 1.460565, 12.394248], [1.460458, 1.460565, 20.656963], [4.381458, 1.460435, 4.131183], [4.381458, 1.460435, 12.393898], [4.381458, 1.460435, 20.656613], [1.460542, 4.381565, 4.131533], [1.460542, 4.381565, 12.394248], [1.460542, 4.381565, 20.656963], [4.381542, 4.381435, 4.131183], [4.381542, 4.381435, 12.393898], [4.381542, 4.381435, 20.656613], [5.841706, 5.841969, 6.197037], [5.841706, 5.841969, 14.459752], [2.921294, 2.920969, 6.197037], [2.921294, 2.920969, 14.459752], [2.921294, 2.920969, 22.722467], [-0.0, 0.0, -0.0], [-0.0, 0.0, 8.262715], [-0.0, 0.0, 16.52543], [2.921, 2.921, 8.262715], [2.921, 2.921, 16.52543], [-0.0, 0.0, 4.131358], [-0.0, 0.0, 12.394073], [-0.0, 0.0, 20.656788], [2.921, 2.921, 4.131358], [2.921, 2.921, 12.394073], [2.921, 2.921, 20.656788], [2.921014, 0.000143, 2.065679], [2.921014, 0.000143, 10.328394], [2.921014, 0.000143, 18.591109], [5.841986, 2.921143, 2.065679], [5.841986, 2.921143, 10.328394], [5.841986, 2.921143, 18.591109], [2.920986, 5.841857, 6.197037], [2.920986, 5.841857, 14.459752], [1.4e-05, 2.920857, 6.197037], [1.4e-05, 2.920857, 14.459752], [1.4e-05, 2.920857, 22.722467], [1.29392, 1.629002, 24.422086], [1.29392, 1.629002, 32.646854], [1.29392, 1.629002, 40.871622], [4.168701, 1.250431, 25.062934], [4.168701, 1.250431, 33.287702], [4.168701, 1.250431, 41.51247], [4.168701, 1.250431, 0.284276], [1.673299, 4.591569, 24.494383], [1.673299, 4.591569, 32.719151], [1.673299, 4.591569, 40.943919], [4.54808, 4.212998, 25.135231], [4.54808, 4.212998, 33.359999], [4.54808, 4.212998, 41.584767], [4.54808, 4.212998, 0.356573], [0.429002, 0.073785, 26.83485], [0.429002, 0.073785, 35.059618], [0.429002, 0.073785, 43.284386], [2.500002, 2.991022, 26.83485], [2.500002, 2.991022, 35.059618], [2.500002, 2.991022, 43.284386], [1.29392, 1.629002, 29.247615], [1.29392, 1.629002, 37.472383], [1.29392, 1.629002, 45.697151], [4.168701, 1.250431, 28.606767], [4.168701, 1.250431, 36.831535], [4.168701, 1.250431, 45.056303], [1.673299, 4.591569, 29.175318], [1.673299, 4.591569, 37.400086], [1.673299, 4.591569, 45.624854], [4.54808, 4.212998, 28.53447], [4.54808, 4.212998, 36.759238], [4.54808, 4.212998, 44.984006], [5.412998, 5.768215, 22.722466], [5.412998, 5.768215, 30.947234], [5.412998, 5.768215, 39.172002], [5.412998, 5.768215, 47.39677], [3.341998, 2.850978, 30.947234], [3.341998, 2.850978, 39.172002], [3.341998, 2.850978, 47.39677], [-0.0, 0.0, 24.778658], [-0.0, 0.0, 33.003426], [-0.0, 0.0, 41.228194], [2.921, 2.921, 24.778658], [2.921, 2.921, 33.003426], [2.921, 2.921, 41.228194], [2.921, 2.921, -0.0], [-0.0, 0.0, 28.891042], [-0.0, 0.0, 37.11581], [-0.0, 0.0, 45.340578], [2.921, 2.921, 28.891042], [2.921, 2.921, 37.11581], [2.921, 2.921, 45.340578], [2.949441, 5.690895, 26.83485], [2.949441, 5.690895, 35.059618], [2.949441, 5.690895, 43.284386], [5.782547, 2.839175, 26.83485], [5.782547, 2.839175, 35.059618], [5.782547, 2.839175, 43.284386], [2.892559, 0.151105, 22.722466], [2.892559, 0.151105, 30.947234], [2.892559, 0.151105, 39.172002], [2.892559, 0.151105, 47.39677], [0.059453, 3.002825, 30.947234], [0.059453, 3.002825, 39.172002], [0.059453, 3.002825, 47.39677]]}, "structure_after_relaxing_A": {"symbols": ["O", "O", "O", "O", "O", "O", "O", "O", "O", "O", "O", "O", "O", "O", "O", "O", "O", "O", "O", "O", "O", "O", "O", "O", "O", "O", "O", "O", "O", "O", "O", "O", "O", "Sn", "Sn", "Sn", "Sn", "Sn", "Sn", "Sn", "Sn", "Sn", "Sn", "Sn", "Ba", "Ba", "Ba", "Ba", "Ba", "Ba", "Ba", "Ba", "Ba", "Ba", "Ba", "O", "O", "O", "O", "O", "O", "O", "O", "O", "O", "O", "O", "O", "O", "O", "O", "O", "O", "O", "O", "O", "O", "O", "O", "O", "O", "O", "O", "O", "O", "O", "O", "O", "O", "O", "O", "O", "O", "O", "Zr", "Zr", "Zr", "Zr", "Zr", "Zr", "Zr", "Zr", "Zr", "Zr", "Zr", "Zr", "Zr", "Sr", "Sr", "Sr", "Pb", "Pb", "Pb", "Sr", "Sr", "Sr", "Sr", "Pb", "Pb", "Pb"], "cell": [[5.842, 0.0, 0.0], [0.0, 5.842, 0.0], [0.0, 0.0, 49.452962]], "positions": [[1.4367, 1.463514, 49.28331], [1.460458, 1.460565, 8.26254], [1.455231, 1.467375, 16.501879], [4.381458, 1.460435, 8.26289], [4.379816, 1.459216, 16.557725], [1.503353, 4.455373, 49.296171], [1.460542, 4.381565, 8.26254], [1.465231, 4.386266, 16.491089], [4.381542, 4.381435, 8.26289], [4.387805, 4.376517, 16.550043], [0.121805, 0.016402, 2.074715], [0.000294, 3.1e-05, 10.328394], [0.08211, -0.014384, 18.587287], [2.817353, 2.915592, 2.091721], [2.920706, 2.921031, 10.328394], [2.837661, 2.933674, 18.587682], [1.46882, 1.451761, 4.195763], [1.460458, 1.460565, 12.394248], [1.50995, 1.415687, 20.757224], [4.390822, 1.466248, 4.095024], [4.381458, 1.460435, 12.393898], [4.41125, 1.486802, 20.542095], [1.452518, 4.374267, 4.184537], [1.460542, 4.381565, 12.394248], [1.46773, 4.387869, 20.774423], [4.379525, 4.387305, 4.087619], [4.381542, 4.381435, 12.393898], [4.347497, 4.421836, 20.589667], [5.810136, 5.839248, 6.202729], [5.841706, 5.841969, 14.459752], [2.954108, 2.924454, 6.202826], [2.921294, 2.920969, 14.459752], [3.088324, 2.846053, 22.683176], [-0.014005, 0.018724, -0.01184], [0.0, 0.0, 8.262715], [0.007391, 2e-06, 16.52314], [2.921, 2.921, 8.262715], [2.914984, 2.922848, 16.522577], [0.010335, 0.000731, 4.13659], [0.0, 0.0, 12.394073], [-0.00501, 0.006211, 20.651023], [2.913473, 2.920246, 4.143158], [2.921, 2.921, 12.394073], [2.936359, 2.923583, 20.648781], [2.927618, -0.002614, 2.094224], [2.921014, 0.000143, 10.328394], [2.924339, 0.002949, 18.589078], [5.836233, 2.917694, 2.089182], [5.841986, 2.921143, 10.328394], [5.841549, 2.925011, 18.575874], [2.923841, 5.841511, 6.202758], [2.920986, 5.841857, 14.459752], [-0.00147, 2.921034, 6.202038], [1.4e-05, 2.920857, 14.459752], [0.017306, 2.952417, 22.662571], [1.289713, 1.627305, 24.643012], [1.29392, 1.629002, 32.646854], [1.308428, 1.601458, 40.889024], [4.152425, 1.20296, 24.933627], [4.168701, 1.250431, 33.287702], [4.146831, 1.228608, 41.493536], [4.331586, 1.393861, 0.109147], [1.709367, 4.603247, 24.499347], [1.673299, 4.591569, 32.719151], [1.639709, 4.558151, 40.918577], [4.602412, 4.158086, 24.974788], [4.54808, 4.212998, 33.359999], [4.535568, 4.216495, 41.553778], [4.437993, 4.345461, 0.148319], [0.368724, -0.197672, 26.836811], [0.429002, 0.073785, 35.059618], [0.389966, -0.138835, 43.285128], [2.582549, 3.070696, 26.828818], [2.500002, 2.991022, 35.059618], [2.562295, 3.033808, 43.283154], [1.307832, 1.594744, 29.194107], [1.29392, 1.629002, 37.472383], [1.302561, 1.61654, 45.63296], [4.13266, 1.207655, 28.622115], [4.168701, 1.250431, 36.831535], [4.133607, 1.193127, 45.132941], [1.632724, 4.543562, 29.211192], [1.673299, 4.591569, 37.400086], [1.700698, 4.602324, 45.599911], [4.552777, 4.192231, 28.599896], [4.54808, 4.212998, 36.759238], [4.607574, 4.15425, 45.083941], [5.615109, 5.850787, 22.688143], [5.410661, 5.716684, 30.947805], [5.412998, 5.768215, 39.172002], [5.511038, 5.670082, 47.400671], [3.343271, 2.846414, 30.949574], [3.341998, 2.850978, 39.172002], [3.27365, 2.923219, 47.392526], [0.03326, 0.018199, 24.770153], [0.0, 0.0, 33.003426], [-0.01558, 0.033398, 41.213528], [2.914383, 2.904018, 24.773073], [2.921, 2.921, 33.003426], [2.919801, 2.923798, 41.220012], [2.92932, 2.927195, -0.013347], [-0.023271, 0.043097, 28.903726], [0.0, 0.0, 37.11581], [0.013671, 0.05518, 45.339242], [2.929472, 2.927773, 28.899459], [2.921, 2.921, 37.11581], [2.891464, 2.913488, 45.339698], [2.930515, 5.721833, 26.786137], [2.949441, 5.690895, 35.059618], [2.935502, 5.709319, 43.298379], [5.843967, 3.102842, 26.823523], [5.782547, 2.839175, 35.059618], [5.802331, 3.094495, 43.292775], [2.949282, 0.045638, 22.627996], [2.882739, 0.154235, 30.938641], [2.892559, 0.151105, 39.172002], [2.907311, 0.092018, 47.434029], [0.05805, 3.08876, 30.926051], [0.059453, 3.002825, 39.172002], [-0.086977, 3.165714, 47.418718]]}}, "run_times": ["r²SCAN relaxation of a strained layer in the DFT code, 4 runs (20 atoms): 30 to 67 s each on 16 vCPUs (AMD EPYC, Intel Xeon).", "r²SCAN bands and permittivity of a strained layer in the DFT code, 2 runs (20 atoms): 57 to 70 s each on 16 vCPUs (AMD EPYC).", "r²SCAN, HSE06, dielectric-dependent hybrid and spin–orbit levels of a strained layer in the DFT code, 2 runs (20 atoms): 113 to 147 s each on 16 vCPUs (AMD EPYC).", "r²SCAN relaxation of the superlattice (120 atoms): 404 s on 16 vCPUs (Intel Xeon)."]}